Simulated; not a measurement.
{"formula": "Cu2MnO5", "space_group": "P-1", "property": "band gap and magnetic moments under pressure", "method": {"name": "r²SCAN+U (U = 1.7 eV on Mn), from cells of slightly less and more volume with the shape and atoms relaxed, at 0 K", "program": "dft", "known_error": "In our tests of r²SCAN on nine mostly stiff crystals without moments, the gap's dE/d ln V was on average 1.0 eV from the measured one and its dE/dP 7 meV per GPa, though a soft crystal's error per GPa can be many times that, and those tests say nothing of a magnet's slopes."}, "notes": ["The remaining notes are on the crystal's structure and ground state.", "r²SCAN binds monovalent Cu in oxides too weakly against divalent Cu and the metal, by about 0.1 eV for each Cu atom in our test against measurement. So it makes Cu₂O unstable against CuO and Cu, though the real one is stable.", "r²SCAN+U can choose the wrong magnetic order, or give one to a crystal that really has none."], "caution": "Some of these results are doubtful; see the notes after them.", "structure": {"cell": {"a": 5.464, "b": 5.787, "c": 7.298, "alpha": 106.73, "beta": 98.7, "gamma": 111.32}, "sites": [["Cu", "1a", 0, 0, 0], ["Cu", "1e", 0.5, 0.5, 0], ["Cu", "2i", 0.054, 0.6689, 0.2152], ["Mn", "2i", 0.3801, 0.8069, 0.7009], ["O", "2i", 0.159, 0.3813, 0.0438], ["O", "2i", 0.2522, 0.6929, 0.4582], ["O", "2i", 0.2618, 0.0072, 0.8295], ["O", "2i", 0.2705, 0.0238, 0.2282], ["O", "2i", 0.3156, 0.5371, 0.7785]], "relaxed_in": "r²SCAN+U (U = 1.7 eV on Mn)", "starting_structure": "a calculated one from the Open Quantum Materials Database"}, "values": {"gap_slope_with_pressure_meV_per_GPa": 6.8, "gap_slope_with_log_volume_eV": -0.4, "least_direct_gap_slope_with_log_volume_eV": -1.32, "log_moment_slope_with_log_volume": -0.13, "hydrostatic_bulk_modulus_GPa": 58.2}, "ground_state": {"method": "r²SCAN+U", "program": "dft", "energy_above_hull_meV_per_atom": 171, "band_gap_eV": 0.33, "magnetic_order": "antiferromagnetic"}, "notes_on_the_results": {"notes": ["With 1% less and more volume (steps of 0.01 in ln V), and the shape and atoms relaxed, in the same magnetic order, the pressure changes by +0.58 and −0.59 GPa, which is a bulk modulus of 58.2 GPa. Each 1% of volume changes a by 0.35%, b by 0.26% and c by 0.38%, and the angles too.", "The r²SCAN+U gap changes by +4 meV when squeezed and by −4 meV when stretched, so dE/d ln V is −0.40 eV and dE/dP is 6.8 meV per GPa.", "The least direct gap changes by +12 meV when squeezed and by −15 meV when stretched, so its dE/d ln V is −1.32 eV and its dE/dP is 22.7 meV per GPa.", "The integral of the spin density's size, which is 0.48 μB per atom, changes by +0.13% when squeezed and by −0.13% when stretched, so d ln m/d ln V is −0.13.", "A slope of under 1 eV in the volume is within the method's error, so even its sign is unsure.", "The remaining notes are on the crystal's structure and ground state.", "The crystal's relaxation began in space group C2/m with 16 atoms in the primitive cell, and didn't keep that symmetry.", "The crystal has moments on Cu, which has no U, and in our tests on such compounds the gap in r²SCAN+U was typically a third of HSE06's."]}, "run_times": {"this_property": ["r²SCAN+U relaxation in a fixed cell, 11 runs (32 atoms, 112 k-points, spin-polarised): from 59 s (2 steps) to 2.6 min (6 steps) on 16 vCPUs (AMD EPYC), summing to 20 min.", "r²SCAN+U single point with band energies, 3 runs (32 atoms, 112 k-points, bands at 69 k-points, spin-polarised): 65 to 72 s each on 16 vCPUs (AMD EPYC), summing to 3.5 min.", "Together these used 6.3 vCPU-hours."]}}